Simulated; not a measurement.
{"formula": "BiTcO4F", "space_group": "C2/m", "property": "Bader charges", "method": {"name": "r²SCAN, with Bader's analysis of the density", "program": "our DFT code", "known_error": "In our tests on over 100 crystals, our DFT code's and VASP's mean charges of an element differed by 0.01 e in the median, and by about 0.3 e at most, in perchlorates, where our DFT code's match a calculation with all the electrons."}, "notes": ["Sites are numbered by element in the order of the structure's list, and are given only where an element's atoms differ by 0.05 e or more.", "A Bader charge is not an oxidation state: in a salt it's usually smaller, and in an alloy it also counts how the atoms share the space.", "Our own script averages the atoms' charges, and gives any maximum of the density on a bond between two like atoms of a non-metal or metalloid to those atoms.", "The values leave out spin–orbit coupling.", "The remaining notes are on the crystal's structure and ground state.", "r²SCAN can choose the wrong magnetic order, or give one to a crystal that really has none."], "caution": "The crystal's structure or ground state is in some doubt; see the notes after the results.", "structure": {"cell": {"a": 9.725, "b": 7.223, "c": 7.038, "beta": 105.2}, "sites": [["Bi", "4i", 0.2019, 0, 0.0932], ["Tc", "4i", 0.3518, 0, 0.7022], ["O", "4i", 0.2389, 0, 0.4699], ["O", "4i", 0.4672, 0, 0.2663], ["O", "8j", 0.1979, 0.323, 0.1447], ["F", "4i", 0.0176, 0, 0.8288]], "relaxed_in": "r²SCAN", "starting_structure": "a calculated one from the Alexandria database"}, "values": {"mean_charges_e": {"Bi": 2.19, "Tc": 2.41, "O": -0.96, "F": -0.75}, "charges_of_unlike_sites_e": {"O1": -0.88, "O2": -0.9, "O3": -1.03}, "mean_basin_volumes_Å3": {"Bi": 16.4, "Tc": 12.9, "O": 16.7, "F": 16.5}}, "ground_state": {"method": "r²SCAN", "program": "our DFT code", "energy_above_hull_meV_per_atom": 66, "magnetic_order": "antiferromagnetic"}, "notes_on_the_results": {"notes": ["The basins leave out 5% of the cell, where the density is under 0.001 electrons per bohr³.", "The remaining notes are on the crystal's structure and ground state.", "Without a U, the gap in r²SCAN of a compound with moments on an open d shell can be several times too narrow."]}, "run_times": {"this_property": ["Our DFT code, r²SCAN single point with Bader charges (14 atoms, 180 k-points, spin-polarised): 47 s on 16 vCPUs (Intel Xeon)."]}}